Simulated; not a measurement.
{"formula": "CsNa2SbCl6", "space_group": "R3", "property": "refractive index and optical absorption", "method": {"name": "r²SCAN+rVV10 by independent particles, moved to HSE06's gap, without excitons, local fields, phonons or spin–orbit coupling", "program": "dft", "known_error": "In our tests on 54 crystals with direct gaps over 1.2 eV, it missed the refractive index measured below the gap by 3% on average, while Abbe numbers were about a quarter too high, and absorption near the edge was often only half the measured."}, "notes": ["The onsets rest on HSE06's gap, which is too narrow in such halides, and leave out excitons, which lower a real edge and so take back part of that error. In our tests on five, that gap lay from 1.5 eV under the measured edge of absorption to 0.3 above it.", "Coordinates of k are in the reciprocal axes of the conventional cell.", "The remaining notes are on the crystal's structure and ground state.", "The gap of a halide in r²SCAN+rVV10 is typically 25 to 35% too narrow, by our tests.", "With spin–orbit coupling a gap in r²SCAN+rVV10 is usually too narrow, so it needn't be nearer the real one than the gap without."], "caution": "Some of these results are doubtful; see the notes after them.", "values": {"refractive_index_at_long_wavelengths": 1.83, "electronic_permittivity": 3.34, "refractive_index_at_589_nm": 1.88, "refractive_index_at_589_nm_by_polarisation": {"across c": 1.89, "along c": 1.87}, "birefringence_at_long_wavelengths": 0.018, "birefringence_at_589_nm": 0.024, "abbe_number": 19, "onset_of_direct_absorption_at_1_per_μm_eV": 4.57, "onset_above_band_gap_eV": 0.09, "onset_of_direct_absorption_at_10_per_μm_eV": 4.57, "direct_absorption_at_589_nm_per_μm": 0, "efficiency_of_an_ideal_solar_cell_0.5_μm_thick_by_direct_absorption_percent": 0.0}, "structure": {"cell": {"a": 7.203, "c": 19.194}, "sites": [["Cs", "3a", 0, 0, 0], ["Na", "3a", 0, 0, 0.216], ["Na", "3a", 0, 0, 0.7435], ["Sb", "3a", 0, 0, 0.5476], ["Cl", "9b", -0.0078, 0.3301, 0.1452], ["Cl", "9b", 0.1326, 0.7784, 0.3022]], "relaxed_in": "r²SCAN+rVV10", "starting_structure": "a calculated one from the Alexandria database"}, "ground_state": {"method": "r²SCAN+rVV10", "program": "dft", "energy_above_hull_meV_per_atom": 55, "magnetic_order": "none"}, "notes_on_the_results": {"notes": ["Every transition is moved up by 0.60 eV, which makes the least direct gap 4.57 eV, as in HSE06. The band gap in HSE06 is 4.47 eV, and without phonons nothing is absorbed between the two.", "The transition across r²SCAN+rVV10's least direct gap, at a point near k = (0.43, −0.33, 0.28), is allowed: its Kane energy 2|p|²/m is 1.39 eV, as a mean over polarisations (2.0 across c and 0.20 along c).", "Up to 12 eV, the mean ε₂, smoothed by 0.1 eV, has peaks of 7.0 at 4.7 eV and 6.3 at 6.6 eV.", "Spin–orbit coupling, which is left out, narrows the least direct gap by 0.28 eV, and may move the onsets by as much."]}, "run_times": {"this_property": ["HSE06 single point with band energies (10 atoms, 25 k-points, bands at 6 k-points): 34 s on 16 vCPUs (Intel Xeon).", "r²SCAN+rVV10 single point with independent-particle optics (10 atoms, 4×4×4 k-mesh, 94 bands, k·p interpolation between the k-points): 40 s on 4 vCPUs (Intel Xeon).", "r²SCAN+rVV10 single point with independent-particle optics (10 atoms, 4×4×4 k-mesh, 1 k-point for the optics, 26 empty bands): 49 s on 4 vCPUs (Intel Xeon).", "Together these used 15 vCPU-minutes."]}}